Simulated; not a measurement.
{"formula": "WSb2O6", "space_group": "P-1", "property": "large polarons", "method": {"name": "r²SCAN, by Fröhlich's model and Feynman's solution of it, from the band masses, the Born charges and the vibrations at Γ", "program": "dft", "known_error": "In our tests on six simple semiconductors and halides, the electrons' coupling lay within 20% of the value that follows from measurements in five (listed by Devreese, arXiv:cond-mat/0004497) and was half of it in CuCl (whose measured phonon we took from memory), and holes, edges of d or f bands and compounds of Pb, Bi or Po weren't tested."}, "notes": ["Spin–orbit coupling is left out. Where an edge is made of the levels of W or Sb, other than s levels, it can change that carrier's mass severalfold, and the other values change with the mass.", "Masses are in electron masses, at the polar phonons' energy from each band edge, and α is the Fröhlich coupling. The model leaves out short-range forces, which can trap a carrier whatever its α.", "Here k is in the reciprocal vectors of the cell that is given.", "The remaining notes are on the crystal's structure and ground state.", "The gap in r²SCAN is typically 20 to 30% too narrow, by our tests."], "structure": {"cell": {"a": 7.471, "b": 7.501, "c": 10.252, "alpha": 70.81, "beta": 71.17, "gamma": 83.31}, "sites": [["W", "2i", 0.2277, 0.2714, 0.0107], ["W", "2i", 0.2681, 0.7734, -0.0002], ["Sb", "2i", 0.0683, 0.1255, 0.671], ["Sb", "2i", 0.1279, 0.5683, 0.6682], ["Sb", "2i", 0.3787, 0.9235, 0.3335], ["Sb", "2i", 0.425, 0.374, 0.3319], ["O", "2i", 0.0246, 0.7439, 0.9432], ["O", "2i", 0.0895, 0.7337, 0.1866], ["O", "2i", 0.1241, 0.8023, 0.434], ["O", "2i", 0.1942, 0.3774, 0.5635], ["O", "2i", 0.2424, 0.0895, 0.1852], ["O", "2i", 0.2504, 0.4747, 0.0599], ["O", "2i", 0.2453, 0.0253, 0.9435], ["O", "2i", 0.2659, 0.4031, 0.813], ["O", "2i", 0.3079, 0.1173, 0.4354], ["O", "2i", 0.3833, 0.69, 0.5626], ["O", "2i", 0.4011, 0.7576, 0.8147], ["O", "2i", 0.4749, 0.7541, 0.0577]], "relaxed_in": "r²SCAN", "starting_structure": "a calculated one from the Materials Cloud three-dimensional crystals database, as copied in the data set Massive Atomic Diversity"}, "values": {"electron_frohlich_coupling": 2.73, "electron_polaron_binding_meV": 165, "electron_polaron_mass_m_e": 1.9, "hole_frohlich_coupling": 3.58, "hole_polaron_binding_meV": 222, "hole_polaron_mass_m_e": null, "mean_longitudinal_polar_phonon_meV": 58}, "ground_state": {"method": "r²SCAN", "program": "dft", "energy_above_hull_meV_per_atom": 0, "magnetic_order": "none"}, "notes_on_the_results": {"notes": ["ε∞ is 5.39 and ε₀ is 38.5, and 1/ε∞ − 1/ε₀, as a mean over directions, is 0.155. The longitudinal polar modes that screen most lie between 21 and 102 meV. One mean stands for them only roughly.", "Electrons, at the zone-boundary point k = (0, 0, 0.5): the conductivity mass is 0.81, and α uses ⟨√m⟩² = 1.2. Summed over the polar modes, α is 2.73, and with a mean phonon of 58 meV the length √(ħ/2mω) is 7.5 Å. The polaron is bound by 165 meV, and its mass is 1.9. With the band's anisotropy, the coupling adds to the polaron's mass, to first order, as α = 3.90 would in a round band. By direction and band, the masses run from about 0.43 to 53 or more, so one mass stands for them only roughly.", "Holes, at Γ: the conductivity mass is 1.3, and α uses ⟨√m⟩² = 2.1. Summed over the polar modes, α is 3.58, and with a mean phonon of 59 meV the length √(ħ/2mω) is 5.6 Å. The polaron is bound by 222 meV, and its mass is 5.0. With the band's anisotropy, the coupling adds to the polaron's mass, to first order, as α = 5.69 would in a round band. By direction and band, the masses run from about 0.46 to 10 or more, so one mass stands for them only roughly. The polaron's mass counts as no value, since at so strong a coupling it rises steeply with any error in α, and the carrier may trap itself.", "Each band within 0.12 eV of an edge is calculated out to 0.4 Å⁻¹ from it, and interpolated smoothly between the calculated directions. The conductivity mass is from the carriers' mean squared speed in those bands, by Boltzmann's weights. Their kT is set to two fifths of the phonons' energy, so that a parabolic band's current would be carried at that energy.", "For the coupling and the range of masses, a band is taken as a parabola in each direction, which understates α and the polaron's mass where it flattens further out. Where it doesn't reach the phonons' energy, the parabola is fitted where it comes nearest to that, and is rough. In the coupling, a split-off band counts by its Boltzmann factor at 300 K, or is left out if it's over 0.04 eV away and flat in some direction. A polaron's mass is the conductivity mass times the factor that Feynman's whole solution gives for the ellipsoid that best fits its band."]}, "run_times": {"this_property": ["r²SCAN DFPT Γ-point phonons, permittivity and Born charges with their ground state (36 atoms, 40 k-points, further k-points of its own for the field's response): 6.6 min on 16 vCPUs (AMD EPYC).", "r²SCAN DFPT Γ-point phonons with their ground state (36 atoms, 140 k-points): 23 min on 16 vCPUs (AMD EPYC).", "r²SCAN single point with band energies, 2 runs (36 atoms, 18 k-points, bands at 189 k-points): 59 to 65 s each on 16 vCPUs.", "r²SCAN single point with band energies (36 atoms, 18 k-points, bands at 380 k-points): 77 s on 16 vCPUs (Intel Xeon).", "Together these used 8.7 vCPU-hours."]}}